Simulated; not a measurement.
{"series": "Exchange of F in IrF5 with a co-reactant, in the gas", "what_changes": "the co-reactant", "about": "These values are gathered from the members' own records, and the series may have further members that aren't given here. A pair of members is compared in the methods that have both. The methods disagree on it if two put it in opposite orders, each by more than any stated margin, and it's otherwise too close to tell if one is within that margin. Signs are counted likewise. A percentage is null where the mean size is within the margin. Agreement between methods doesn't show that they're right.", "quantities": [{"quantity": "the reaction's enthalpy at 298 K, in kJ/mol", "methods_and_checks": ["Single points, in Gaussian bases, on PBE0-D3(BJ) structures, with shared vibrational and spin–orbit terms. CCSD(T) is in a triple-zeta basis, with MP2's correction to quadruple zeta. A member may never have been made. The check that follows covers only the members that are marked as within it. On 30 measured exchange enthalpies (nearly all the mean, per ligand, of replacing all of a centre's halides, methyls or hydrides with HF or water), ωB97M-V is off by a mean of 5 kJ/mol (11%), and passes the marks that were set beforehand."], "members": [{"member": "H2, which leaves H on the centre and gives H–F", "note": "IrHF4 has a degenerate ground state, whose spin–orbit lowering (about 19 kJ/mol to first order) is treated only roughly, and may be missed in part or wholly. Every method shares that error. In ωB97M-V the broken-symmetry singlet (a mixture of spins, with ⟨S²⟩ = 0.62 in ωB97M-V) of IrHF4 is only 9 kJ/mol higher, which is too little to be sure of its spin.", "ωB97M-V": -168.2, "PBE0-D3(BJ)": -167.8, "r²SCAN-D4": -141.5, "ωB97M(2)": -163.0, "CCSD(T)": -179.6}, {"member": "SiH4, which leaves H on the centre and gives SiH3–F", "note": "IrHF4 has a degenerate ground state, whose spin–orbit lowering (about 19 kJ/mol to first order) is treated only roughly, and may be missed in part or wholly. Every method shares that error. In ωB97M-V the broken-symmetry singlet (a mixture of spins, with ⟨S²⟩ = 0.62 in ωB97M-V) of IrHF4 is only 9 kJ/mol higher, which is too little to be sure of its spin.", "ωB97M-V": -278.3, "PBE0-D3(BJ)": -267.9, "r²SCAN-D4": -255.7, "ωB97M(2)": -272.4, "CCSD(T)": -291.2}, {"member": "NH3, which leaves NH2 on the centre and gives H–F", "note": "The methods disagree on the spin of IrF4(NH2): the triplet is lower in r²SCAN-D4. Every value is for the singlet.", "ωB97M-V": -134.4, "PBE0-D3(BJ)": -127.2, "r²SCAN-D4": -102.7, "ωB97M(2)": -147.5, "CCSD(T)": -158.1}], "agreement": {"margin": 4.0, "all methods": {"on_each_member's_sign": {"agree": 3, "disagree": 0}, "on_each_pair's_order": {"agree": 3, "disagree": 0}}, "PBE0-D3(BJ) against ωB97M-V": {"on_each_member's_sign": {"agree": 3, "disagree": 0}, "on_each_pair's_order": {"agree": 3, "disagree": 0}, "mean_difference": 6.0, "mean_absolute_difference_as_percent_of_the_mean_size": 3.1, "mean_absolute_difference_in_changes_between_members_as_percent_of_their_mean_size": 6.9}, "r²SCAN-D4 against ωB97M-V": {"on_each_member's_sign": {"agree": 3, "disagree": 0}, "on_each_pair's_order": {"agree": 3, "disagree": 0}, "mean_difference": 27.0, "mean_absolute_difference_as_percent_of_the_mean_size": 13.9, "mean_absolute_difference_in_changes_between_members_as_percent_of_their_mean_size": 6.3}, "ωB97M(2) against ωB97M-V": {"on_each_member's_sign": {"agree": 3, "disagree": 0}, "on_each_pair's_order": {"agree": 3, "disagree": 0}, "mean_difference": -0.667, "mean_absolute_difference_as_percent_of_the_mean_size": 4.2, "mean_absolute_difference_in_changes_between_members_as_percent_of_their_mean_size": 13.2}, "CCSD(T) against ωB97M-V": {"on_each_member's_sign": {"agree": 3, "disagree": 0}, "on_each_pair's_order": {"agree": 3, "disagree": 0}, "mean_difference": -16.0, "mean_absolute_difference_as_percent_of_the_mean_size": 8.3, "mean_absolute_difference_in_changes_between_members_as_percent_of_their_mean_size": 8.5}}}, {"quantity": "the saddle point's enthalpy over the separate reactants at 298 K, in kJ/mol", "methods_and_checks": ["Single points, in Gaussian bases, on PBE0-D3(BJ) structures, with shared vibrational and spin–orbit terms. CCSD(T) is in a triple-zeta basis, with MP2's correction to quadruple zeta. A member may never have been made. The check that follows covers only the members that are marked as within it. A check on 9 measured activation energies (of β-hydride elimination from alkyls of B, Al and Ga, and of the decay of SiH4, Si2H6 and GeH4) missed its marks, as only 5 gave a saddle in PBE0. With ωB97M-V added for such saddles, 9 of the same cases give one, and ωB97M-V is off by a mean of 10 kJ/mol (6.3%), and most on Si2H6, whose saddle lies under its products. Its changes between like molecules are 83% off, and too few are clear for a verdict. Any complex of the two reactants isn't calculated here. Where a Lewis acid meets a base such as NH3 or H2O, the barrier from their complex can be higher by 100 kJ/mol or more."], "members": [{"member": "H2, which leaves H on the centre and gives H–F", "note": "Oxidative addition followed by reductive elimination, a common path on a centre with d electrons to spare, wasn't searched. IrHF4 has a degenerate ground state, whose spin–orbit lowering (about 19 kJ/mol to first order) is treated only roughly, and may be missed in part or wholly. Every method shares that error. Its own record has more doubts.", "ωB97M-V": 4.8, "PBE0-D3(BJ)": -8.7, "r²SCAN-D4": -11.8, "ωB97M(2)": 2.7, "CCSD(T)": 3.5}, {"member": "SiH4, which leaves H on the centre and gives SiH3–F", "note": "The saddle lies below the separate reactants, which first bind to each other. Oxidative addition followed by reductive elimination, a common path on a centre with d electrons to spare, wasn't searched. IrHF4 has a degenerate ground state, whose spin–orbit lowering (about 19 kJ/mol to first order) is treated only roughly, and may be missed in part or wholly. Every method shares that error. Its own record has more doubts.", "ωB97M-V": -103.1, "PBE0-D3(BJ)": -104.7, "r²SCAN-D4": -108.8, "ωB97M(2)": -103.0, "CCSD(T)": -104.7}, {"member": "NH3, which leaves NH2 on the centre and gives H–F", "note": "The saddle lies below the separate reactants, which first bind to each other. The saddle is a triplet, and leads to products of that spin or to their complex. Reaching the singlet product needs a change of spin, and a saddle in that spin may lie lower. The methods disagree on the spin of IrF4(NH2): the triplet is lower in r²SCAN-D4. Every value is for the singlet.", "ωB97M-V": -115.8, "PBE0-D3(BJ)": -118.1, "r²SCAN-D4": -117.9, "ωB97M(2)": -116.7, "CCSD(T)": -120.8}], "agreement": {"margin": 4.0, "all methods": {"on_each_member's_sign": {"agree": 2, "disagree": 1}, "on_each_pair's_order": {"agree": 3, "disagree": 0}}, "PBE0-D3(BJ) against ωB97M-V": {"on_each_member's_sign": {"agree": 2, "disagree": 1}, "on_each_pair's_order": {"agree": 3, "disagree": 0}, "mean_difference": -5.8, "mean_absolute_difference_as_percent_of_the_mean_size": 7.8, "mean_absolute_difference_in_changes_between_members_as_percent_of_their_mean_size": 9.9}, "r²SCAN-D4 against ωB97M-V": {"on_each_member's_sign": {"agree": 2, "disagree": 1}, "on_each_pair's_order": {"agree": 3, "disagree": 0}, "mean_difference": -8.13, "mean_absolute_difference_as_percent_of_the_mean_size": 10.9, "mean_absolute_difference_in_changes_between_members_as_percent_of_their_mean_size": 12.0}, "ωB97M(2) against ωB97M-V": {"on_each_member's_sign": {"agree": 2, "disagree": 0, "too_close_to_tell": 1}, "on_each_pair's_order": {"agree": 3, "disagree": 0}, "mean_difference": -0.967, "mean_absolute_difference_as_percent_of_the_mean_size": 1.4, "mean_absolute_difference_in_changes_between_members_as_percent_of_their_mean_size": 1.8}, "CCSD(T) against ωB97M-V": {"on_each_member's_sign": {"agree": 2, "disagree": 0, "too_close_to_tell": 1}, "on_each_pair's_order": {"agree": 3, "disagree": 0}, "mean_difference": -2.63, "mean_absolute_difference_as_percent_of_the_mean_size": 3.5, "mean_absolute_difference_in_changes_between_members_as_percent_of_their_mean_size": 3.1}}}]}